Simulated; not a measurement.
{"formula": "LaCuGa3", "space_group": "I4mm", "property": "surface energy and work function", "of": {"face": "(1 1 2)", "terminations": ["Cu, with LaGa2 at 0.71 Å beneath it as cut", "Ga, with LaGa2 at 0.51 Å beneath it as cut"]}, "method": {"name": "r²SCAN on a slab", "program": "dft", "known_error": "In our r²SCAN tests, work functions were 0.2 eV too low on average and up to 0.7 (37 faces of 16 crystals), and five elements' mean surface energies within 21% of measurement; compounds' are untested."}, "notes": ["The surface stress is rough: in our test on one face of a metal, it went from 0.8 to 1.9 N/m with the mesh and the thickness.", "The cut breaks 16.5 La–Ga (3.19 to 3.37 Å), 11.0 Ga–Ga (2.67 to 3.02 Å), 5.5 Cu–Ga (2.45 Å) and 5.5 La–Cu (3.34 Å) bonds per nm², for the two new faces together.", "The slab's two sides differ, so its energy and stress are their means, and any pair of numbers is in the order of the terminations.", "The slab is bare and stoichiometric. A learned potential (PET-OMat) chose its cut and starting positions, from which r²SCAN relaxed it, with its middle held. A reconstruction may have been missed, and no other thickness was tried."], "caution": "The crystal's structure or ground state is in some doubt; see the notes after the results.", "structure": {"cell": {"a": 4.275, "c": 10.422}, "sites": [["La", "2a", 0, 0, 0], ["Cu", "2a", 0, 0, 0.3644], ["Ga", "2a", 0, 0, 0.5962], ["Ga", "4b", 0, 0.5, 0.2494]], "relaxed_in": "r²SCAN", "starting_structure": "a measured one from the Crystallography Open Database", "slab": {"atoms": 30, "thickness_A": 15.7, "surface_cell": {"a": 6.05, "b": 6.02, "gamma": 90.0}}}, "values": {"mean_surface_energy_J_per_m2": 1.08, "work_function_eV": [3.66, 3.91], "mean_tensile_surface_stress_averaged_over_directions_N_per_m": 1.2, "outer_atoms_move_out_from_slab_middle_A": [{"Cu": -0.41}, {"Ga": -0.06}]}, "ground_state": {"method": "r²SCAN", "program": "dft", "energy_above_hull_meV_per_atom": 0, "magnetic_order": "none"}, "notes_on_the_results": {"notes": ["The remaining notes are on the crystal's structure and ground state.", "Learned potentials relaxed some other structures of this formula and put them higher, and DFT didn't calculate them, so one may still be lower."]}, "run_times": {"this_property": ["The learned potential PET-OMat, first guess at the structure, which DFT may not use (5 atoms): 11 s on 4 vCPUs (AMD EPYC).", "The learned potential PET-OMat, screening and relaxations of candidate slabs, 3 runs (at most 112 atoms): from 32 s (1 face) to 1.9 min (12 faces) on 16 vCPUs, summing to 3.1 min.", "r²SCAN relaxation in a fixed cell, 4 runs (cell with vacuum, 5 steps): from 16 s (15 atoms, 81 k-points) to 2.2 min (40 atoms, 36 k-points) on 16 vCPUs (AMD EPYC), summing to 4.8 min.", "r²SCAN single point, 4 runs: from 42 s (10 atoms, 1,105 k-points) to 1.9 min (40 atoms, 65 k-points, cell with vacuum) on 16 vCPUs (AMD EPYC), summing to 5.0 min.", "r²SCAN single point, 4 runs: from 14 s (5 atoms, 13×13×13 k-mesh) to 62 s (5 atoms, 2,025 k-points) on 4 vCPUs (AMD EPYC), summing to 2.5 min.", "Together these used 3.6 vCPU-hours.", "These runs were for 4 cuts of its faces together."]}}